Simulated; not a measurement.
{"step": "WCl* → W* + Cl*", "covered_by": "O*, 18 in the cell, or 14.5 a nm²", "face": "tetragonal WSi₂(112)", "about": "Part of a network of reactions for the thermal atomic layer deposition of WSi2 on itself. The slab was cut from the crystal at rev-vdW-DF2's lattice (a = 3.226, c = 7.858 Å), and is 8.4 Å thick, with its lowest 57% of atoms held and Si outermost. In rev-vdW-DF2 it had the lowest surface energy of 19 endings of 9 low-index faces that aren't polar, each in its smallest cell, at chemical potentials midway between those of the film's equilibria with its two neighbouring solids. In rev-vdW-DF2's tests of this slab with Cl, CO and an adatom, a finer k-mesh than the energies' moved an energy of adsorption by up to 0.005 eV (0.3%), a wider cell (where the site was the same) by 0.04 eV (2.4%), and more held layers by 0.09 eV (5.5%), where the percentages are of those energies' mean size. Its outer atoms shift off their symmetric places, in patterns that lie within 0.02 eV a cell of one another. The film is taken to be this form of the crystal, though it may grow in another, or be amorphous.", "method": "Plane-wave PAW DFT in our DFT code. rev-vdW-DF2 made the structures and vibrations, from starts that learned potentials proposed, and r²SCAN+rVV10, optB88-vdW and RPBE are single points on those structures. optB88-vdW is close kin to rev-vdW-DF2, so their agreement shows little. RPBE has no dispersion, so it binds large fragments too weakly, to the slab and to each other. A star marks what is adsorbed. Energies are electronic, with no zero-point energy unless they say so. PET-MAD ran with D3 dispersion. The slab is W24Si60, with its lowest 48 atoms held, in a cell of 1.24 nm² by 25 Å, with a dipole correction. Its k-mesh is 2×2 shifted for structures and 3×3 for energies, which are extrapolated from a Gaussian smearing of 0.2 eV. Each energy had a search for lower electronic states. rev-vdW-DF2's also tested for a magnet, and the other methods have spin only where it found one. In a bond or a structure the slab's atoms are marked (s) and the layer's (l), and z is from the slab's highest atom under the layer alone. Atoms count as bonded within 1.22 times the sum of their covalent radii plus 0.1 Å, and hollows of different stacking aren't told apart. Wavenumbers are with the slab held still, so by the reduced mass the stretch of a bond to one of its atoms is too low, by up to about half where that atom is much the lighter. The layer is held still too, so the stretch of a heavy atom's bond to one of its light atoms can be several times too low. The layer's copies are spectators, and whatever the equation names is added to them. Every structure has that same count, which stay whole on the slab but are arranged anew, and its energy is taken against the layer alone, as its own search arranged it, which needn't be the lowest way. What is added can squeeze the spectators into the rest of a small cell, which can cost more than on a wide face at this coverage. Only a metal atom that is added, bare or in a complex, may bond to spectators, and not if one of its ligands is their like. Any other bond to one counts as another species, and so as another step. Whether such a layer would form, or last at a process's temperature, isn't tested here. Each reactant and product is at its lowest found, in a cell of its own with the whole layer.", "the_layer_alone_in_rev-vdW-DF2": {"copies_by_their_bonds": {"O to 2 Si": 12, "O to 1 Si and 1 W": 3, "O to 2 Si and 1 W": 3}, "copies_under_a_slab_atom": 3, "it_rebuilds_the_face": "It moves atoms of the slab by up to about 1.5 Å."}, "search": "The learned potential PET-MAD began 18 scans and 40 guesses with the bonds half made, tried tops in 32 further arrangements of the spectators, and refined the lowest. DFT tried 3 of its lowest paths, and a lower one may exist. Moves between sites, of the spectators too, are taken to be faster than the step.", "known_errors": ["Against 15 barriers of small molecules on Ru, Rh, Ir and NiAl, derived from measurements (three are those of functionals that match molecular beams, one of them RPBE), the mean absolute error was 0.41 eV (46% of the mean size) in rev-vdW-DF2, 0.50 (55%) in r²SCAN+rVV10, 0.35 (39%) in optB88-vdW and 0.16 (18%) in RPBE. On average rev-vdW-DF2 put the 7 from the gas 0.56 eV (77%) too low, the 5 splittings on the surface 0.29 eV (31%) too low and the 3 recombinations 0.28 eV (22%) too high. In rev-vdW-DF2, 29 differences between them of over 0.2 eV (0.87 on average) were 58% off, and 86% had the right sign. So rev-vdW-DF2 missed our pass mark (0.2 eV and 25%, with differences under 50% off and 85% right in sign). RPBE met it. Trends between faces are barely tested. No measured case had a halogen, a precursor or a large ligand, or was on Mo or a silicide.", "In all 26 whole reactions that were checked against tabulated enthalpies (of metal halides, carbonyls and RuO₄), all four methods put the way from the gaseous precursor to the film too far uphill, by a mean 1.6 to 1.9 eV a molecule (47% to 57% of the mean size). Their spread doesn't show this error, and how it's shared among the steps is unknown.", "That check is of clean faces. Among spectators only two values were checked, water's binding among O on Ru and CO's barrier to burning among O on Rh (with 0.44 of a layer, against the measured 0.5), and the mean absolute error was 0.18 eV (20% of the mean size) in rev-vdW-DF2, 0.33 (37%) in r²SCAN+rVV10, 0.18 (21%) in optB88-vdW and 0.27 (30%) in RPBE. These are too few for a pass.", "A lower arrangement may exist. A fragment that is no step's reactant has seldom had such a start.", "Of 161 random states and tops on covered faces, a search twice as long from another seed found one lower by over 0.1 eV for 29 (18%), by 1.12 eV at most, and only a higher one for 25. It found one for 1 of the 2 that had none.", "In 14 random cases with no spin in the narrower cells, VASP's r²SCAN+rVV10 gave the saddles' heights over their two ends within 0.008 eV of this program's on average (1.0% of their mean size), and 0.04 eV at worst."], "outcome": "On the lowest proposed path DFT found no saddle, and its products relaxed straight back to the reactants. The path may rise further, so the barrier is a lower bound for it. The top is no stationary point: DFT relaxed it with its reacting coordinates held where PET-MAD's path was highest, and with springs on any other bond within the adsorbate that was about to part.", "top_above_the_reactants_eV": {"covered": {"r²SCAN+rVV10": 1.11, "optB88-vdW": 0.98, "RPBE": 1.21}, "clean": {"rev-vdW-DF2": 1.38, "r²SCAN+rVV10": 1.53, "optB88-vdW": 1.37, "RPBE": 1.49}}, "top_above_the_products_eV": {"covered": {"r²SCAN+rVV10": 1.95, "optB88-vdW": 1.99, "RPBE": 2.06}, "clean": {"rev-vdW-DF2": 0.42, "r²SCAN+rVV10": 0.51, "optB88-vdW": 0.42, "RPBE": 0.5}}, "reaction_energy_eV": {"covered": {"rev-vdW-DF2": -0.8, "r²SCAN+rVV10": -0.84, "optB88-vdW": -1.01, "RPBE": -0.84, "range": "0.21 eV, 24% of their mean size (0.21 eV without RPBE)", "signs": "agree"}, "clean": {"rev-vdW-DF2": 0.96, "r²SCAN+rVV10": 1.02, "optB88-vdW": 0.95, "RPBE": 0.99}}, "rates": {"about": "By transition-state theory, at kT/h over the highest in free energy of the top and the two sides, with no tunnelling, diffusion or count of equivalent paths. Where two fragments meet, a constant is per site, and is to be multiplied by both coverages. The adsorbate's atoms vibrate harmonically on a rigid slab, with imaginary modes and those under 50 cm⁻¹ raised to that, which understates the entropy of what is loosely bound. They leave out the layer's own vibrations and the entropy of its arrangements.", "°C": [200, 300, 400], "forward": {"rev-vdW-DF2_zero_point_change_to_the_top_eV": 0.0, "rev-vdW-DF2_prefactor_over_the_top_at_300_°C_per_s": "1.8e+12", "log10_rate_constant_per_s": {"rev-vdW-DF2": [0.2, 2.3, 3.8], "r²SCAN+rVV10": [0.5, 2.5, 4.0], "optB88-vdW": [1.9, 3.7, 5.0], "RPBE": [-0.6, 1.7, 3.2], "range": [2.5, 2.0, 1.8], "range_without_RPBE": [1.7, 1.4, 1.2]}}, "backward": {"rev-vdW-DF2_zero_point_change_to_the_top_eV": -0.01, "rev-vdW-DF2_prefactor_over_the_top_at_300_°C_per_s": "3.0e+12", "log10_rate_constant_per_s": {"rev-vdW-DF2": [-8.1, -4.5, -2.0], "r²SCAN+rVV10": [-8.2, -4.6, -2.0], "optB88-vdW": [-8.6, -4.9, -2.3], "RPBE": [-9.3, -5.5, -2.8], "range": [1.2, 1.0, 0.8], "range_without_RPBE": [0.5, 0.4, 0.3]}}}, "in_rev-vdW-DF2": {"apart": {"WCl*": "W to 5 Si and 2 W; W to a spectator's O (×2)", "W*": "W to 5 Si and 1 W; W to a spectator's O", "Cl*": "Cl to 1 Si"}, "along_the_path": {"before": {"eV_against_the_top_on_the_structures_mesh": -0.8, "parting_W1–Cl2_Å": 2.75, "bonded": "W to 5 Si and 1 W; Cl to 1 Si; W to a spectator's O"}, "top": {"eV_against_the_top_on_the_structures_mesh": 0.0, "parting_W1–Cl2_Å": 4.22, "bonded": "W to 5 Si and 1 W; Cl to 1 Si; W to a spectator's O"}}, "at_the_top": {"bonds_to_the_slab_Å": {"W1–Si(s)": [2.45, 2.52, 2.54, 2.54, 3.02], "W1–W(s)": [2.53], "Cl2–Si(s)": [2.14]}, "bader_charge_e": -0.02, "bader_charges_e": {"W1": 0.64, "Cl2": -0.66}, "work_function_eV": {"the_layer_alone": 6.02, "with_it": 5.92}, "wavenumbers_cm-1": "115 128 150 179 214 290", "to_the_nearest_spectators_Å": ["W1–O(l) 1.89", "Cl2–O(l) 2.85", "Cl2–O(l) 2.86"]}}, "notes_on_the_results": {"doubts": ["WCl*, with the layer, moves an atom of the slab by about 1.92 Å, so it doesn't simply lie on the face as that was cut.", "W*, with the layer, moves an atom of the slab by about 2.1 Å, so it doesn't simply lie on the face as that was cut.", "In rev-vdW-DF2 1 of 5 starts of W* didn't stay as they were. The lowest of those moved an atom of the surface by 2.1 Å, 0.40 eV above the given state.", "Cl*, with the layer, moves an atom of the slab by about 1.63 Å, so it doesn't simply lie on the face as that was cut.", "The top, with the layer, moves an atom of the slab by about 2.0 Å, so it doesn't simply lie on the face as that was cut."]}, "run_times": ["a search for a fragment's layers with the learned potential PET-MAD (113 atoms): 4,256 s on 16 vCPUs (AMD EPYC).", "anneals by molecular dynamics, and relaxations with a learned potential, and not DFT (102 atoms): 132 s on one shared H100.", "relaxations with a learned potential, and not DFT (102 atoms): 3 s on one shared H100.", "rev-vdW-DF2 relaxation of a slab in our DFT code, 4 runs (102 atoms): 80 to 274 s each on 16 vCPUs (AMD EPYC, Intel Xeon).", "rev-vdW-DF2 single point on a slab in our DFT code, with a search for lower electronic states, 3 runs (102 to 104 atoms): 31 to 380 s each on 16 vCPUs (AMD EPYC).", "a search for a fragment's poses with the learned potential PET-MAD (86 atoms): 199 s on 16 vCPUs (AMD EPYC).", "a search for a step's saddles with the learned potential PET-MAD, 2 runs (86 to 104 atoms): 1,468 to 1,784 s each on 16 vCPUs (AMD EPYC, Intel Xeon).", "a search for a fragment's poses among spectators with the learned potential PET-MAD (104 atoms): 1,127 s on 16 vCPUs (AMD EPYC).", "rev-vdW-DF2 search for a saddle and its ends in our DFT code, with the learned potential PET-MAD choosing the steps (104 atoms): 815 s on 16 vCPUs (AMD EPYC).", "r²SCAN+rVV10 single point on a slab in our DFT code, with a search for lower electronic states, 2 runs (102 to 104 atoms): 143 to 183 s each on 16 vCPUs (AMD EPYC).", "optB88-vdW single point on a slab in our DFT code, with a search for lower electronic states, 2 runs (102 to 104 atoms): 57 to 106 s each on 16 vCPUs (AMD EPYC, Intel Xeon).", "RPBE single point on a slab in our DFT code, with a search for lower electronic states, 2 runs (102 to 104 atoms): 41 to 97 s each on 16 vCPUs (AMD EPYC, Intel Xeon).", "rev-vdW-DF2 force constants of an adsorbate by finite differences in our DFT code (104 atoms): 158 s on 16 vCPUs (AMD EPYC)."]}